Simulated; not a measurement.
{"formula": "Fe2V4O13", "space_group": "P2_1/c", "property": "band gap", "method": {"name": "HSE06, without phonons or spin–orbit coupling", "program": "dft", "known_error": "In our tests on 44 magnetic insulators of 3d metals, HSE06 missed the measured gap, mostly an edge of absorption, by 0.7 eV on average, and was usually too wide."}, "notes": ["HSE06's band edges were sought on its k-mesh, at points where the ground state's bands lie at or near their edges, and where its own levels pointed to a narrower gap. So a place that symmetry doesn't fix is usually taken from those bands, and is only rough.", "Excitations within a partly filled d shell can absorb light far below this gap.", "Coordinates of k are in the reciprocal axes of the conventional cell.", "The remaining notes are on the crystal's structure and ground state.", "r²SCAN+U can choose the wrong magnetic order, or give one to a crystal that really has none."], "caution": "The crystal's structure or ground state is in some doubt; see the notes after the results.", "values": {"band_gap_eV": 3.56, "gap_type": "indirect", "valence_top_at": "zone-boundary point k = (0.5, 0, −0.5)", "conduction_bottom_at": "Γ", "least_direct_gap_eV": 3.59, "least_direct_gap_at": "near k = (0.41, 0, −0.33)", "sizes_of_the_largest_moments_within_atomic_spheres_μB": {"Fe": 4.04}}, "structure": {"cell": {"a": 8.383, "b": 9.401, "c": 14.679, "beta": 103.32}, "sites": [["Fe", "4e", 0.0645, -0.0033, 0.2462], ["Fe", "4e", 0.4515, -0.0013, 0.2686], ["V", "4e", 0.11, 0.7707, 0.9213], ["V", "4e", 0.2071, 0.7137, 0.1557], ["V", "4e", 0.2838, 0.209, 0.8414], ["V", "4e", 0.4952, 0.2143, 0.0778], ["O", "4e", 0.033, 0.1146, 0.1303], ["O", "4e", 0.0919, 0.6194, 0.8622], ["O", "4e", 0.0961, 0.141, 0.8234], ["O", "4e", 0.1011, 0.6115, 0.213], ["O", "4e", 0.0979, 0.7369, 0.0378], ["O", "4e", 0.248, 0.6209, 0.7112], ["O", "4e", 0.2658, 0.1134, 0.3044], ["O", "4e", 0.3048, 0.6541, 0.4236], ["O", "4e", 0.3737, 0.2977, 0.4632], ["O", "4e", 0.388, 0.6371, 0.16], ["O", "4e", 0.3934, 0.1178, 0.7803], ["O", "4e", 0.4238, 0.1123, 0.1512], ["O", "4e", 0.489, 0.6193, 0.8838]], "relaxed_in": "r²SCAN+U (U = 2.5 eV on Fe and 1 eV on V)", "starting_structure": "a calculated one from the Materials Project"}, "ground_state": {"method": "r²SCAN+U", "program": "dft", "energy_above_hull_meV_per_atom": 0, "band_gap_eV": 2.58, "magnetic_order": "antiferromagnetic"}, "notes_on_the_results": {"notes": ["The remaining notes are on the crystal's structure and ground state.", "The crystal's relaxation moved far from the starting structure."]}, "run_times": {"this_property": ["HSE06 single point with band energies (76 atoms, 4 k-points, bands at 1 k-point, spin-polarised): 2.0 min on 32 vCPUs (AMD EPYC)."]}}